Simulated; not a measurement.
{"formula": "TiNbAlC", "space_group": "P6_3mc", "property": "optical response and colour of a metal", "method": {"name": "r²SCAN", "program": "dft", "known_error": "In our tests on 21 metals, its reflectance near 633 nm missed the measured one by 4 percentage points in the median, but by 19 to 28 in copper, TiN and AuAl₂, and in an earlier test by 38 in VN."}, "notes": ["The spectrum is that of independent particles, without local fields or spin–orbit coupling. The free electrons' damping isn't calculated, but taken as 0.1 eV. The transitions between bands are smeared by 0.1 eV, and their lifetimes, which would smooth peaks and dips, are left out.", "A reflectance is a flat surface's at normal incidence, and the colour is that of its mirror reflection in daylight. They and ε are means over polarisations. The film is free-standing and has that mean ε, and the sunlight is AM1.5G. The sphere is far smaller than the wavelength, and a value for a range is a mean over photon energy. The dip is the lowest clear local minimum from 390 to 750 nm, and its place is only rough.", "The lowest plasmon is taken as the first energy at which ε₁ rises through zero with an ε₂ under 2, or under 5 if that zero is sharp. The strongest peak of energy loss can lie far higher. Over 8 eV ε₁ often grazes zero, so the plasmon can be many eV wide, and another zero could have counted. Its energy hasn't been tested against measurement."], "structure": {"cell": {"a": 3.069, "c": 13.891}, "sites": [["Ti", "2b", "1/3", "2/3", 0], ["Nb", "2b", "1/3", "2/3", 0.3259], ["Al", "2b", "1/3", "2/3", 0.6628], ["C", "2a", 0, 0, 0.4185]], "relaxed_in": "r²SCAN", "starting_structure": "a calculated one from the Open Quantum Materials Database"}, "values": {"unscreened_plasma_energy_of_free_electrons_eV": 3.51, "least_unscreened_plasma_energy_over_polarisations_eV": 3.4, "polarisation_of_plasmon_and_onset": "none, as they are those of the mean ε", "lowest_plasmon_eV": 18.41, "interband_onset_eV": null, "reflectance_percent": {"450 nm": 47, "550 nm": 42, "633 nm": 46, "650 nm": 47}, "permittivity_at_633_nm": {"ε1": 4.4, "ε2": 16}, "dip_in_reflectance": {"wavelength_nm": 510, "reflectance_percent": 42}, "interband_ε2": {"0.5 eV": 26, "0.75 eV": 31, "1 eV": 31, "1.25 eV": 26, "1.5 eV": 22, "2 eV": 16, "3 eV": 17, "5 eV": 17}, "colour_CIELAB": {"L*": 72, "a*": 5, "b*": -4, "C*": 6}, "sunlight_absorbed_by_an_opaque_piece_percent": 49, "daylight_through_a_10_nm_film_percent": 30, "width_of_hyperbolic_range_eV": 0.0, "absorption_of_a_small_sphere_in_water_um2_per_um3": {"400 to 700 nm": 12, "700 to 1350 nm": 5.3}, "mean_interband_ε2_from_800_to_2500_nm": 28}, "ground_state": {"method": "r²SCAN", "program": "dft", "energy_above_hull_meV_per_atom": 0, "magnetic_order": "none"}, "notes_on_the_results": {"notes": ["The free electrons' plasma energy is 3.51 eV (3.6 across c and 3.4 along c). The mean ε₁ first rises through zero at 0.57 eV, but with an ε₂ of 34 that is too damped to count as a plasmon. The lowest zero that is sharp, or has little loss, is the plasmon at 18.41 eV.", "Up to 8 eV, the mean ε₂ of the transitions between bands has local peaks of 31 at 0.9 eV, 20 at 2.8 eV and 17 at 5.0 eV. It is already over 1 at 0.3 eV, the lowest energy that is looked at, so no onset is given. A clear window, in which it stays under 1 just above the plasmon, is looked for only where the plasmon lies under 5 eV.", "Between 0.5 and 5 eV, a small sphere of it in water absorbs with its most prominent peak at 4.24 eV, where its cross-section for each volume is 31 μm² per μm³ and ε is 2.4 + 9.0i for the polarisation that absorbs most. The sphere's plasmon needs ε₁ near −3.5 and a small ε₂.", "From 4.91 eV to 5.18 eV, ε₁ is negative for one polarisation and positive for another, and that is the widest of several such stretches. But to count as hyperbolic it has to be larger in size than ε₂ in both, and no such range is 0.05 eV wide. Within that stretch it comes nearest at 5.03 eV, where ε is −2.5 + 17i across c and 2.2 + 16i along c."]}, "run_times": {"this_property": ["r²SCAN single point with independent-particle optics (8 atoms, 784 k-points, 90 bands, k·p interpolation between the k-points): 55 s on 4 vCPUs (AMD EPYC)."]}}